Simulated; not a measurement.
{"formula": "Bi4O4Se3", "space_group": "Amm2", "property": "point defect", "of": {"defect": "O vacancy", "site": ["O", "2a", 0, 0, 0.5824]}, "method": {"name": "HSE06 supercell at one k-point, with the atoms held where r²SCAN left them after a search in PBEsol, and corrected for its size", "program": "VASP 6.6.1, with our DFT code for the band gap and the permittivities, and pydefect 0.10.1 for the correction", "known_error": "Seven anion vacancies' levels were 0.5 eV from measured ones on average."}, "notes": ["Only the nearest neighbours are listed, so longer bonds may be left out.", "The remaining notes are on the crystal's structure and ground state.", "The ground state's two gaps alone don't show whether spin–orbit coupling has inverted the bands.", "Without spin–orbit coupling, the gap in r²SCAN of a compound of Pb, Bi or Po can be far wider than the real one, as it is in PbTe and Bi₂Te₃.", "With spin–orbit coupling a gap in r²SCAN is usually too narrow, unless the bands are inverted, so it needn't be nearer the real one than the gap without."], "caution": "Some of these results are doubtful; see the notes after them.", "values": {"host_band_gap_eV": 1.23, "stable_charges": null, "transition_levels": [{"charges": "+2/0", "above_valence_band_eV": null, "below_conduction_band_eV": null}, {"charges": "0/-2", "above_valence_band_eV": null, "below_conduction_band_eV": null}]}, "structure": {"cell": {"a": 8.379, "b": 3.923, "c": 13.282}, "sites": [["Bi", "2a", 0, 0, 0], ["Bi", "2b", 0.5, 0, 0.0165], ["Bi", "4c", 0.2324, 0, 0.6879], ["O", "2a", 0, 0, 0.5824], ["O", "2b", 0.5, 0, 0.612], ["O", "4c", 0.2402, 0, 0.0848], ["Se", "2a", 0, 0, 0.2969], ["Se", "4c", 0.3542, 0, 0.3516]], "relaxed_in": "r²SCAN", "starting_structure": "a calculated one, made by putting other elements into a structure from the Materials Project or the Crystallography Open Database and relaxing it with the learned potential PET-OMat"}, "ground_state": {"method": "r²SCAN", "program": "our DFT code", "energy_above_hull_meV_per_atom": 49, "magnetic_order": "none"}, "notes_on_the_results": {"notes": ["By its imaginary polar vibration the perfect crystal would distort at 0 K, and these numbers are for the undistorted form.", "Charges from +2 to −2 were calculated, in a supercell of 55 atoms whose images lie 10.9 Å apart. There, at one mean-value k-point, away from Γ, VASP relaxed 18 defect structures with PBEsol, and then, with r²SCAN, the best at each charge that the defect held. A relaxation stops, often at its first step in the second functional, once it is predicted to gain under 4 meV more in the first or 8 meV in the second, and that gain is counted. One that runs out of steps may have up to 50 meV left. The size correction (after Kumagai and Oba) uses a static permittivity taken as 41 to over 200 by axis. In our DFT code's perturbation theory with r²SCAN a polar vibration is imaginary, at 24i cm⁻¹, so the crystal has no static permittivity of its own, and that vibration is taken as real and very soft. Of three sites it is on the one that is lowest at a charge of 0, by 0.07 and 0.12 eV in PBEsol. Its other charges were started only there, and on another site its levels may differ.", "VASP then ran HSE06 on three of the defect's structures and on the perfect cell, with the atoms held. Those are the states that were stable in r²SCAN or might become so, and the hybrid hasn't tested any other charge. The valence-band top is the perfect cell's highest level, moved by r²SCAN's step from its k-point to the true top, and the gap of 1.2 eV is HSE06's by our DFT code. These values leave out spin–orbit coupling, which narrows the ground state's gap by 0.53 eV.", "As the Fermi level rises through the gap, the defect's charge seems to go from +2 to 0, then −2. (+2/0) isn't settled: at a charge of +1, its electron might trap itself in so polar a crystal, and no distortion that would trap it was calculated. Whatever that state's energy, the charges +2 and 0 cross 0.53 eV above the valence-band top and 0.70 eV below the conduction-band bottom. The charge of 0 may not be stable at all, since the state at a charge of +1 may lie lower. (0/−2) isn't settled: at a charge of −1, its hole might trap itself in so polar a crystal, and no distortion that would trap it was calculated. Whatever that state's energy, the charges 0 and −2 cross 0.79 eV above the valence-band top and 0.44 eV below the conduction-band bottom. The charge of 0 may not be stable at all, since the state at a charge of −1 may lie lower.", "Counting from the valence-band top, the study from r²SCAN's energies, in the same gap, has (+2/0) unsettled at 0.49 eV; (0/−2) unsettled at 0.78 eV.", "At a charge of 0, its 4 nearest Bi (at first 2.25 to 2.40 Å away) move about 0.05 Å inwards. At a charge of −2, one Se atom nearby moves 1.0 Å towards the site, and then has 4 Bi at 2.85 to 3.03 Å, 2 Se at 3.03 to 3.07 Å and 3 O at 3.14 to 3.38 Å. At a charge of +2, its 4 nearest Bi (at first 2.25 to 2.40 Å away) move about 0.2 Å outwards."]}, "run_times": {"this_property": ["Our DFT code, r²SCAN single point, 2 runs (11 atoms): 12 s (48 k-points) and 26 s (240 k-points) on 4 vCPUs (AMD EPYC).", "Our DFT code, HSE06 single point with band energies (11 atoms, 80 k-points, bands at 5 k-points): 2.4 min on 16 vCPUs (AMD EPYC).", "Our DFT code, r²SCAN single point with band energies (11 atoms, 96 k-points, bands at 4 k-points): 18 s on 4 vCPUs (AMD EPYC).", "Our DFT code, r²SCAN DFPT Γ-point phonons, permittivity and Born charges with their ground state (11 atoms, 120 k-points, further k-points of its own for the field's response): 79 s on 16 vCPUs (AMD EPYC).", "Our DFT code, r²SCAN DFPT Γ-point phonons with their ground state (11 atoms, 432 k-points): 2.1 min on 16 vCPUs (AMD EPYC).", "pydefect, finite-size charge corrections, 18 runs: 2 to 4 s each on 4 vCPUs, summing to 41 s.", "Its runs, timed or not, include those on the perfect crystal, and the semilocal search for the defect's structures."]}}